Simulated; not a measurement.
{"formula": "RbTlWS4", "space_group": "P2_1/m", "property": "orbital make-up of the electronic states", "method": {"name": "r²SCAN+rVV10, with Löwdin's projections of the states", "program": "our DFT code", "known_error": "In our tests on 61 crystals, our DFT code and VASP agreed within 0.05 eV on a centre and 1 point on a share nine times in ten, but another choice of orbitals often changes a share by 10 to 60% of itself, and typically moves a centre by 0.1 eV, or by 0.3 for an early metal's d and 0.7 for a metal's p."}, "notes": ["Our DFT code projects the states on free atoms' orbitals, made orthogonal by Löwdin's method, and our own script averages over energy, so counts and shares are approximate.", "A shell's centre is the mean energy of the middle 80% of its filled states, over all its element's atoms, and its marks are the means around their 10% and 90% points. Its count includes its share of the bonds, so a formally empty shell has one too.", "Energies are from the valence-band top, and states are counted down to −17 eV. A shell may have gaps between its marks, so its centre is a mean and needn't be a level. Weight in a distant band can pull a mark far out, and the centre too.", "The shares of the highest filled and the lowest empty state are means over any states that are degenerate with them. Those within 0.3 eV can differ, since a flatter band nearby can outweigh that state.", "The rest of the states lies in shells that aren't named, such as most elements' outer s, or in no orbital, as between the atoms. Most metals' empty p shells aren't projected on, so their neighbours' counts and shares take in part of that weight.", "These states are calculated without spin–orbit coupling, which would split Rb 4p, Tl 6p and W 5d.", "The remaining notes are on the crystal's structure and ground state.", "The gap in r²SCAN+rVV10 is typically 20 to 30% too narrow, by our tests."], "caution": "The crystal's structure or ground state is in some doubt; see the notes after the results.", "values": {"filled_shells": {"Rb 4p": {"electrons_per_atom": 6.0, "centre_eV": -9.65, "lower_mark_eV": -9.8, "upper_mark_eV": -9.6}, "Tl 6s": {"electrons_per_atom": 1.9, "centre_eV": -3.63, "lower_mark_eV": -4.9, "upper_mark_eV": -0.9}, "Tl 6p": {"electrons_per_atom": 0.8, "centre_eV": null, "lower_mark_eV": null, "upper_mark_eV": -0.8}, "W 5d": {"electrons_per_atom": 4.6, "centre_eV": null, "lower_mark_eV": null, "upper_mark_eV": -2.0}, "S 3p": {"electrons_per_atom": 4.6, "centre_eV": -1.73, "lower_mark_eV": -3.4, "upper_mark_eV": -0.3}}, "shares_within_0.3_eV_of_the_valence_band_top_percent": {"S 3p": 96, "Tl 6s": 1, "Tl 6p": 1, "W 5d": 1, "the rest": 2}, "shares_within_0.3_eV_of_the_conduction_band_bottom_percent": {"W 5d": 52, "S 3p": 30, "Tl 6p": 11, "the rest": 7}, "shares_of_the_highest_filled_state_percent": {"S 3p": 99, "the rest": 1}, "shares_of_the_lowest_empty_state_percent": {"W 5d": 52, "S 3p": 27, "Tl 6p": 13, "the rest": 7}}, "structure": {"cell": {"a": 6.803, "b": 6.903, "c": 9.358, "beta": 109.6}, "sites": [["Rb", "2e", 0.2028, 0.25, 0.0202], ["Tl", "2e", 0.3078, 0.25, 0.5807], ["W", "2e", 0.8194, 0.25, 0.2297], ["S", "2e", 0.5858, 0.25, 0.3434], ["S", "2e", 0.674, 0.25, 0.981], ["S", "4f", -0.0224, 0.0036, 0.6971]], "relaxed_in": "r²SCAN+rVV10", "starting_structure": "a calculated one from the Alexandria database"}, "ground_state": {"method": "r²SCAN+rVV10", "program": "our DFT code", "energy_above_hull_meV_per_atom": 19, "magnetic_order": "none"}, "notes_on_the_results": {"notes": ["Part of Tl 6p lies far down, among the s bands, which pull its lower mark down to −11.9 eV, and can pull its centre too, which comes out at −4.10 eV, so neither is given as a value.", "Part of W 5d lies far down, among the s bands, which pull its lower mark down to −8.4 eV, and can pull its centre too, which comes out at −3.01 eV, so neither is given as a value.", "The highest energy at which Rb 4p holds most of the states is −9.51 eV, and the next band begins 4.50 eV above that.", "The remaining notes are on the crystal's structure and ground state.", "The crystal's relaxation moved far from the starting structure."]}, "run_times": {"this_property": ["Our DFT code, r²SCAN+rVV10 single point with density of states (14 atoms, 48 k-points, 504-point k-mesh for the density of states): 25 s on 16 vCPUs (AMD EPYC)."]}}